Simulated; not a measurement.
{"formula": "Gd3Y5O12", "space_group": "P1", "property": "vacancy", "of": {"defect": "Gd vacancy", "site": ["Gd", "1a", 0.0315, 0.7498, 0.2182], "charge": 0}, "method": {"name": "r²SCAN supercell, relaxed in a fixed cell", "program": "dft", "known_error": "In 25 pure metals the vacancy's energy was 0.3 eV from the measured one on average and up to 1.1 eV off, and five vacancies other than O's in compounds with a gap were 0.2 to 1.1 eV too low; no alloy or metallic compound was checked, and of magnetic compounds only two oxides, whose O vacancies were 0.3 and 0.9 eV too high."}, "notes": ["It is in a ferrimagnetic supercell of 80 atoms that repeats every 10.7 Å.", "In the compound the chemical potential of Gd is at most its element's, and wherever it is lower, the vacancy costs less by as much.", "Only the neutral defect was calculated, though in a crystal with a gap a charged one may cost less.", "An element's sites are numbered in the order in which the structure lists them.", "The remaining notes are on the crystal's structure and ground state.", "The gap in r²SCAN is typically 20 to 30% too narrow, by our tests.", "r²SCAN can choose the wrong magnetic order, or give one to a crystal that really has none."], "caution": "Some of these results are doubtful; see the notes after them.", "structure": {"cell": {"a": 9.242, "b": 9.25, "c": 9.251, "alpha": 109.49, "beta": 109.4, "gamma": 109.46}, "sites": [["Gd", "1a", 0, 0, 0], ["Gd", "1a", 0.0315, 0.7498, 0.2182], ["Gd", "1a", 0.2193, 0.968, 0.6878], ["Gd", "1a", 0.2836, 0.4677, 0.2509], ["Gd", "1a", 0.5017, 0.9365, 0.4358], ["Gd", "1a", 0.7816, 0.4668, 0.7489], ["Y", "1a", 0.0005, 0.4988, 0.5008], ["Y", "1a", 0.2492, 0.219, 0.4696], ["Y", "1a", 0.2513, 0.7161, 0.967], ["Y", "1a", 0.4679, 0.6848, 0.7191], ["Y", "1a", 0.4998, 0.4355, 0.936], ["Y", "1a", 0.5346, 0.2509, 0.2185], ["Y", "1a", 0.7171, 0.9681, 0.1848], ["Y", "1a", 0.7506, 0.2182, 0.9693], ["Y", "1a", 0.7508, 0.7173, 0.4668], ["Y", "1a", 0.9677, 0.1849, 0.7171], ["O", "1a", 0.0135, 0.7483, 0.9559], ["O", "1a", 0.0193, 0.2598, 0.9973], ["O", "1a", 0.0234, 0.4458, 0.7276], ["O", "1a", 0.2085, 0.4463, 0.4598], ["O", "1a", 0.2198, 0.2313, 0.7098], ["O", "1a", 0.2404, 0.6764, 0.1947], ["O", "1a", 0.2615, 0.7568, 0.7401], ["O", "1a", 0.2848, 0.2071, 0.2322], ["O", "1a", 0.2928, 0.993, 0.4801], ["O", "1a", 0.479, 0.9878, 0.2031], ["O", "1a", 0.4826, 0.178, 0.9399], ["O", "1a", 0.4907, 0.6862, 0.9797], ["O", "1a", 0.5144, 0.4899, 0.198], ["O", "1a", 0.5178, 0.4565, 0.6966], ["O", "1a", 0.5252, 0.7288, 0.5132], ["O", "1a", 0.7109, 0.1861, 0.7007], ["O", "1a", 0.7158, 0.9476, 0.9265], ["O", "1a", 0.7397, 0.4783, 0.4969], ["O", "1a", 0.7634, 0.9573, 0.4358], ["O", "1a", 0.7785, 0.4862, 0.0097], ["O", "1a", 0.7939, 0.2497, 0.2393], ["O", "1a", 0.9784, 0.704, 0.4271], ["O", "1a", 0.9795, 0.9812, 0.2416], ["O", "1a", 0.9859, 0.9454, 0.7349]], "relaxed_in": "r²SCAN", "starting_structure": "a calculated one from the Materials Project"}, "values": {"formation_energy_with_its_atom_put_in_its_element_eV": 13.32, "the_same_with_no_atom_moved_eV": 15.07, "element_as": "ferromagnetic hcp Gd (space group P6_3/mmc)", "change_of_net_moment_muB": 6.0}, "ground_state": {"method": "r²SCAN", "program": "dft", "energy_above_hull_meV_per_atom": 1, "magnetic_order": "ferrimagnetic", "kind_of_order_is_decided_in_this_method": false}, "notes_on_the_results": {"notes": ["Of the sites that DFT relaxed, the cheapest is Gd2.", "Relaxing moves the nearest atoms: 6 O by between 0.26 Å inwards and 0.34 Å outwards. That counts only the distance from the site, and the whole move is up to 0.96 Å. The distances that shorten by 0.4 Å or more, to under 3.6 Å, are 1 O–O from 3.16 to 1.33 Å, 2 O–Y from 4.00 to 3.45 Å, 4 O–Y from 4.23 to 3.48 Å and 3 O–O from 3.50 to 3.06 Å.", "The crystal's gap in r²SCAN is 4.24 eV, and the vacancy leaves 1.0 empty states in it, about 1.2 eV above the valence band. Its filled levels lie up to about 0.2 eV above the valence band.", "Many real oxides, nitrides and halides trap a hole on one or two anions beside a cation's vacancy, and a functional without exact exchange tends to spread it. So such a vacancy's empty levels may lie much deeper in the gap, and nothing here shows that it is a shallow acceptor.", "A learned potential (PET-OMat) gave DFT its first guesses. It also pushed the atoms around this vacancy to look for other minima, and the lowest that it reached in that way led DFT to the form that counts. Such a search can miss a still lower one. 24 further starting structures for DFT, on three of the sites, had a new bond between two of the vacancy's anions, or one anion moved into the empty site. Those gave no clearly lower form. Also relaxed: Gd1 from a pushed guess, 0.06 eV higher (its largest move is O's 0.99 Å and its shortest new contact is O–O at 1.33 Å); Gd5 from a pushed guess, 0.06 eV higher (its largest move is O's 1.00 Å and its shortest new contact is O–O at 1.33 Å); Gd4 from a pushed guess, 0.12 eV higher (its largest move is O's 0.98 Å and its shortest new contact is O–O at 1.33 Å); Gd6 from a pushed guess, 0.14 eV higher; Gd3 from a pushed guess, 0.16 eV higher; Gd5 from a starting structure with bonded anions, 0.75 eV higher; Gd1 from a starting structure with bonded anions, 0.80 eV higher; Gd2 from a starting structure with bonded anions, 0.83 eV higher; Gd2 from its first guess, 0.94 eV higher; Gd5 from its first guess, 0.95 eV higher; Gd1 from a starting structure with an anion in the empty site, 0.97 eV higher; Gd4 from its first guess, 0.99 eV higher; and 17 more.", "The remaining notes are on the crystal's structure and ground state.", "The magnetic order is undecided, since the lowest states are too close to rank with confidence.", "The gap depends on the order: in r²SCAN and on the same k-points, another state, with opposed spins and no net moment, has a gap that is 0.06 eV wider."]}, "run_times": {"this_property": ["The learned potential PET-OMat, relaxations of a supercell with a vacancy (79 atoms, 6 defect positions): 91 s on 16 vCPUs (Intel Xeon).", "r²SCAN relaxation in a fixed cell, 43 runs (4 k-points, spin-polarised): from 44 s (79 atoms, 8 steps) to 7.3 min (79 atoms, 27 steps) on 16 vCPUs, summing to 89 min.", "r²SCAN single point, 2 runs (40 atoms, spin-polarised): 66 s (2×2×2 k-mesh) and 2.8 min (32 k-points) on 4 vCPUs (Intel Xeon 6975P-C).", "r²SCAN single point, 11 runs (79 atoms, spin-polarised): from 43 s (4 k-points) to 1.7 min (16 k-points) on 16 vCPUs, summing to 12 min.", "Together these used 27 vCPU-hours.", "Its runs, timed or not, include those on the perfect crystal, but not any shared ones behind its element's energy."]}}